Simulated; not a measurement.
{"formula": "Cs3Na2LaBr9", "space_group": "P-3m1", "property": "magnetic ground state among collinear orders", "method": {"name": "r²SCAN+rVV10", "program": "dft", "known_error": "On oxides and halides that come out as metals without a U in our tests, it told rightly whether a magnet has a net moment or is an antiferromagnet in 25 of 44, and gave moments to 32 of 38 that have no magnetic order. Its competing phases and elements may have used any of our builds. Put on one zero, their energies agreed within 0.13 meV per atom in nine of ten, but about one magnetic run in fifty ended in another state."}, "notes": ["The moments are spins alone, and a site's is that within a sphere whose radius is about 0.4 of its atom's shortest bond.", "A label such as Br1 counts that element's sites, in the structure's order.", "Without a U, r²SCAN+rVV10 can turn an insulating oxide or halide with moments into a metal.", "r²SCAN+rVV10 can give a metal moments that are too large, or that the real one lacks, and can choose the wrong order."], "caution": "Some of these results are doubtful; see the notes after them.", "values": {"magnetic_order": "ferromagnetic", "kind_of_order_is_decided_in_this_method": false, "net_moment_μB_per_formula_unit": 1.0, "magnetisation_T": 0.021, "site_moments_μB": {"Br1": 0.23}, "spin_polarisation_at_fermi_level_percent": -76, "whole_band_gap_of_the_insulating_spin_eV": 4.67, "list_of_orders": [{"order": "spins opposed in all of the Br1–Br1 pairs at 10.11 Å", "energy_meV_per_magnetic_atom": 0.0}, {"order": "parallel spins", "energy_meV_per_magnetic_atom": 0}, {"order": "no moments", "energy_meV_per_magnetic_atom": 15.5}]}, "structure": {"cell": {"a": 7.939, "c": 10.112}, "sites": [["Cs", "1a", 0, 0, 0], ["Cs", "2d", "1/3", "2/3", 0.3241], ["Na", "2d", "1/3", "2/3", 0.8372], ["La", "1b", 0, 0, 0.5], ["Br", "3e", 0.5, 0, 0], ["Br", "6i", 0.17, 0.83, 0.6683]], "relaxed_in": "r²SCAN+rVV10", "starting_structure": "a calculated one from the Alexandria database"}, "ground_state": {"method": "r²SCAN+rVV10", "program": "dft", "energy_above_hull_meV_per_atom": 86}, "notes_on_the_results": {"notes": ["By their coarse meshes of k-points, the list's energies can be several meV off.", "The polarisation is averaged over about 0.1 eV, and is negative since it favours the minority spin.", "The magnetic order is undecided, since the lowest states are too close to rank with confidence. One of them has opposed spins and no net moment, and the values are for another.", "This is the lowest state found from six collinear starts. The list's distances and energies, per magnetic atom, are from rougher runs with fewer k-points, on the structure relaxed from parallel spins. With the full k-points, and relaxed only where that promised a gain, the best other state lies 0.1 meV per magnetic atom higher. The atoms that count as magnetic here are 1/3 of the Br.", "The ground state's Fermi level lies about 0.1 eV below a gap of about 4.5 eV, with 1 hole between them for every 15 atoms. It is a half-metal, with its gap in the majority spin. The polarisation's average reaches an edge of that gap, so the polarisation isn't a half-metal's 100% in the other spin, and the crystal may only be near one."]}}